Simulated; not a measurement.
{"formula": "SrCaCuO2Cl2", "space_group": "I4mm", "property": "electric field gradients and quadrupole couplings", "method": {"name": "r²SCAN+U (U = 3 eV on Cu)", "program": "dft", "known_error": "In our tests on 74 crystals, none a known magnet or with a U, 83 quadrupole couplings lay typically 10% from the measured ones, but small ones can be far off, and in four salts with nearly degenerate d orbitals Fe's Mössbauer splittings were mostly 1.6 to 3 times too large."}, "notes": ["The gradients are for atoms at rest. Vzz is the tensor's principal value of largest size. A coupling is the size of eQVzz/h, for the isotope's tabulated quadrupole moment Q (Stone, IAEA, INDC(NDS)-0833, 2021). A site's number counts its element's sites in the structure's order.", "The gradients are those of the magnetic state, whose order, uneven filling of the orbitals or slight distortion can give a site a gradient or an asymmetry that the structure's symmetry forbids. Where it makes a site's atoms differ, the largest is given. An NQR line leaves out the hyperfine field of that order, which would split it.", "The remaining notes are on the crystal's structure and ground state.", "In our tests on ten oxides and oxychlorides of divalent Cu, the gap in r²SCAN with a U missed measured ones by 0.4 eV on average, and was from 1.0 too narrow to 0.4 too wide.", "r²SCAN+U can choose the wrong magnetic order, or give one to a crystal that really has none."], "caution": "The crystal's structure or ground state is in some doubt; see the notes after the results.", "structure": {"cell": {"a": 3.914, "c": 15.491}, "sites": [["Sr", "2a", 0, 0, 0], ["Ca", "2a", 0, 0, 0.2087], ["Cu", "2a", 0, 0, 0.6129], ["O", "4b", 0, 0.5, 0.1128], ["Cl", "2a", 0, 0, 0.4251], ["Cl", "2a", 0, 0, 0.7882]], "relaxed_in": "r²SCAN+U (U = 3 eV on Cu)", "starting_structure": "a calculated one from the Open Quantum Materials Database"}, "values": {"sites": {"Sr": {"Vzz_1e21_V_per_m2": -0.6, "asymmetry": 0.0, "isotope": "87Sr", "quadrupole_coupling_size_MHz": 4.45, "highest_NQR_line_MHz": 0.742}, "Ca": {"Vzz_1e21_V_per_m2": 0.76, "asymmetry": 0.0, "isotope": "43Ca", "quadrupole_coupling_size_MHz": 0.753, "highest_NQR_line_MHz": 0.161}, "Cu": {"Vzz_1e21_V_per_m2": -9.74, "asymmetry": 0.0, "Vzz_axis": "along c", "isotope": "63Cu", "quadrupole_coupling_size_MHz": 51.8, "highest_NQR_line_MHz": 25.9}, "O": {"Vzz_1e21_V_per_m2": 9.43, "asymmetry": 0.27, "isotope": "17O", "quadrupole_coupling_size_MHz": 5.84, "highest_NQR_line_MHz": 1.73}, "Cl1": {"Vzz_1e21_V_per_m2": -0.017, "asymmetry": 0.0, "isotope": "35Cl", "quadrupole_coupling_size_MHz": 0.033, "highest_NQR_line_MHz": 0.016}, "Cl2": {"Vzz_1e21_V_per_m2": -0.061, "asymmetry": 0.0, "isotope": "35Cl", "quadrupole_coupling_size_MHz": 0.121, "highest_NQR_line_MHz": 0.06}}}, "ground_state": {"method": "r²SCAN+U", "program": "dft", "energy_above_hull_meV_per_atom": 7, "magnetic_order": "antiferromagnetic"}, "notes_on_the_results": {"notes": ["By Löwdin's projections, Cu's d orbitals hold 9.34 electrons, and dxy + dx²−y² − (dxz + dyz)/2 − dz² is −0.57, with z along the axis of Vzz. These counts move charge from anions to cations, so they compare only between sites with like neighbours, and to about 0.03 electron. A positive imbalance makes Vzz more positive, but uneven p orbitals, which aren't counted, often outweigh it.", "The remaining notes are on the crystal's structure and ground state.", "The electrons with a U may settle in several states, and this is the lowest that a search found in this cell."]}, "run_times": {"this_property": ["r²SCAN+U single point with electric field gradients (14 atoms, 200 k-points, spin-polarised): 24 s on 16 vCPUs (Intel Xeon).", "r²SCAN+U single point (14 atoms, 200 k-points, spin-polarised): 33 s on 16 vCPUs (Intel Xeon).", "Together these used 15 vCPU-minutes."]}}